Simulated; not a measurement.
{"formula": "Ga7AlO12", "space_group": "P-1", "property": "dielectric response", "method": {"name": "r²SCAN perturbation theory, at 0 K", "program": "dft", "known_error": "In our tests against measurements, in r²SCAN, electronic permittivities of main-group and closed-shell compounds were typically 4% too high (65 crystals), and static ones under 20 were 4% off (85, mostly measured at room temperature)."}, "notes": ["The indices and the reflectance, at normal incidence, hold well below the gap and above the vibrations, and the polarisability is by Clausius and Mossotti's relation. A single permittivity is a mean over directions, and the single index and the reflectance follow from the mean electronic permittivity. The principal indices are listed lowest first, and the birefringence is their spread.", "Tensors have x along a and y in the plane of a and b, and a Born tensor is that of the atom at its site's listed position, with a row for each direction of the field. An element's sites are numbered in the structure's order.", "The listed frequencies are harmonic, at Γ and transverse, with each degenerate set given once. Stability away from Γ wasn't calculated.", "The remaining notes are on the crystal's structure and ground state.", "The gap in r²SCAN is typically 20 to 30% too narrow, by our tests."], "values": {"static_permittivity": 10.6, "electronic_permittivity": 3.66, "ionic_permittivity": 6.96, "refractive_index": 1.91, "principal_refractive_indices": [1.895, 1.923, 1.924], "birefringence": 0.028, "reflectance_below_the_gap": 0.098, "electronic_polarisability_Å3_per_formula_unit": 23.2, "static_permittivity_tensor": [[10.4, -0.7, 0.9], [-0.7, 10.5, -0.6], [0.9, -0.6, 11.1]], "electronic_permittivity_tensor": [[3.64, -0.04, 0.03], [-0.04, 3.67, 0.03], [0.03, 0.03, 3.68]], "born_charges_e": [{"site": "Ga1", "mean": 3.26, "tensor": [[3.35, 0.04, -0.01], [0.12, 3.28, 0.23], [-0.1, 0.21, 3.17]]}, {"site": "Ga2", "mean": 2.88, "tensor": [[2.67, -0.12, 0.06], [-0.1, 2.94, -0.06], [0.18, -0.09, 3.02]]}, {"site": "Ga3", "mean": 2.87, "tensor": [[2.7, -0.05, 0.08], [-0.21, 2.92, -0.02], [0.17, -0.12, 3.0]]}, {"site": "Ga4", "mean": 3.26, "tensor": [[3.43, 0.02, 0], [0.1, 3.2, 0.23], [-0.09, 0.16, 3.16]]}, {"site": "Ga5", "mean": 3.27, "tensor": [[3.42, -0.01, -0.03], [0.08, 3.23, 0.17], [-0.13, 0.17, 3.17]]}, {"site": "Ga6", "mean": 2.89, "tensor": [[2.74, -0.14, 0.14], [-0.19, 2.92, -0.09], [0.04, -0.05, 2.99]]}, {"site": "Ga7", "mean": 2.88, "tensor": [[2.75, -0.15, 0.02], [-0.18, 2.88, -0.16], [0.16, 0, 3.01]]}, {"site": "Al", "mean": 3.12, "tensor": [[3.28, 0.01, -0.02], [0.11, 3.09, 0.24], [-0.12, 0.22, 2.99]]}, {"site": "O1", "mean": -2.15, "tensor": [[-2.04, 0.02, -0.08], [0.01, -2.17, 0.25], [-0.08, 0.26, -2.25]]}, {"site": "O2", "mean": -2.0, "tensor": [[-2.06, 0.3, -0.35], [0.32, -1.89, -0.14], [-0.36, -0.12, -2.05]]}, {"site": "O3", "mean": -1.97, "tensor": [[-1.96, -0.27, 0.36], [-0.25, -2.1, -0.26], [0.37, -0.24, -1.85]]}, {"site": "O4", "mean": -1.96, "tensor": [[-1.95, -0.26, 0.37], [-0.26, -2.08, -0.23], [0.36, -0.26, -1.85]]}, {"site": "O5", "mean": -2.0, "tensor": [[-2.08, 0.31, -0.35], [0.31, -1.86, -0.12], [-0.35, -0.13, -2.05]]}, {"site": "O6", "mean": -2.14, "tensor": [[-2.03, 0, -0.08], [-0.03, -2.13, 0.23], [-0.04, 0.24, -2.26]]}, {"site": "O7", "mean": -2.14, "tensor": [[-1.99, 0.08, -0.09], [0.07, -2.17, 0.23], [-0.07, 0.23, -2.26]]}, {"site": "O8", "mean": -2.0, "tensor": [[-2.08, 0.29, -0.35], [0.25, -1.86, -0.11], [-0.33, -0.13, -2.05]]}, {"site": "O9", "mean": -1.96, "tensor": [[-1.98, -0.24, 0.38], [-0.25, -2.07, -0.24], [0.37, -0.24, -1.84]]}, {"site": "O10", "mean": -1.96, "tensor": [[-1.96, -0.23, 0.34], [-0.21, -2.06, -0.26], [0.33, -0.27, -1.84]]}, {"site": "O11", "mean": -2.01, "tensor": [[-2.12, 0.33, -0.34], [0.3, -1.9, -0.13], [-0.29, -0.1, -2.01]]}, {"site": "O12", "mean": -2.15, "tensor": [[-2.07, 0.07, -0.05], [0.03, -2.17, 0.26], [-0.01, 0.27, -2.19]]}], "infrared_active_frequencies_cm-1": [133, 142, 146, 154, 158, 161, 180, 186, 194, 201, 208, 210, 220, 228, 241, 253, 262, 274, 279, 284, 298, 306, 315, 321, 326, 332, 356, 370, 381, 411, 415, 425, 429, 447, 457, 459, 468, 475, 534, 539, 554, 575, 597, 619, 631, 661, 675, 678, 688, 699, 707, 716, 730, 740, 747, 752, 773], "permittivity_that_each_adds": [0.01, 0.0, 0.0, 0.0, 0.03, 0.03, 0.04, 0.09, 0.05, 0.55, 0.01, 0.02, 1.07, 0.05, 0.05, 0.04, 0.04, 0.43, 0.01, 0.13, 0.86, 0.06, 0.18, 0.08, 0.06, 0.03, 0.01, 0.01, 0.04, 0.05, 0.05, 0.15, 0.06, 0.31, 0.04, 0.35, 0.44, 0.44, 0.05, 0.01, 0.03, 0.65, 0.01, 0.01, 0.0, 0.2, 0.01, 0.0, 0.0, 0.1, 0.0, 0.0, 0.0, 0.01, 0.04, 0.0, 0.0], "other_optical_frequencies_cm-1": [115, 117, 131, 145, 148, 153, 158, 161, 171, 177, 184, 197, 199, 206, 214, 225, 242, 253, 267, 287, 293, 295, 305, 327, 333, 335, 342, 358, 360, 370, 383, 399, 413, 432, 440, 446, 450, 471, 478, 493, 497, 532, 556, 583, 607, 620, 626, 633, 648, 650, 664, 678, 688, 688, 713, 719, 743, 751, 765, 773], "highest_polar_longitudinal_frequency_cm-1": 805}, "structure": {"cell": {"a": 7.48, "b": 7.593, "c": 8.363, "alpha": 72.73, "beta": 75.3, "gamma": 67.4}, "sites": [["Ga", "2i", 0.0273, 0.291, 0.2881], ["Ga", "2i", 0.0935, 0.0899, 0.7048], ["Ga", "2i", 0.1635, 0.6586, 0.0444], ["Ga", "2i", 0.2259, 0.4576, 0.4614], ["Ga", "2i", 0.2768, 0.0415, 0.0368], ["Ga", "2i", 0.3427, 0.8434, 0.4545], ["Ga", "2i", 0.4102, 0.4113, 0.7969], ["Al", "2i", 0.4709, 0.21, 0.2102], ["O", "2i", 0.0376, 0.3103, 0.5267], ["O", "2i", 0.0516, 0.276, 0.0557], ["O", "2i", 0.1235, 0.8831, 0.618], ["O", "2i", 0.1249, 0.8677, 0.1315], ["O", "2i", 0.197, 0.4721, 0.6954], ["O", "2i", 0.2207, 0.4358, 0.2195], ["O", "2i", 0.2924, 0.0622, 0.2753], ["O", "2i", 0.3099, 0.0189, 0.8047], ["O", "2i", 0.3752, 0.6338, 0.3697], ["O", "2i", 0.3802, 0.6229, 0.878], ["O", "2i", 0.4496, 0.2231, 0.4359], ["O", "2i", 0.4619, 0.1936, 0.9779]], "relaxed_in": "r²SCAN", "starting_structure": "an ordered model of a disordered alloy, made by putting other elements into a structure from the Materials Project or the Crystallography Open Database and relaxing it with the learned potential PET-OMat"}, "ground_state": {"method": "r²SCAN", "program": "dft", "energy_above_hull_meV_per_atom": 2, "magnetic_order": "none"}, "notes_on_the_results": {"notes": ["Of the 6.96 that the ions add to the mean permittivity, 1.07 comes from the vibration at 220 cm⁻¹ (kinetic energy 73% O and 26% Ga), 0.86 from that at 298 cm⁻¹ (83% O and 15% Ga) and 0.65 from that at 575 cm⁻¹ (85% O and 11% Ga). The lowest vibration that adds 0.1 or more is at 201 cm⁻¹ (68% O and 30% Ga), and adds 0.55. The polar vibrations' mean frequency, weighted by what each adds and taken over inverse squares, is 297 cm⁻¹.", "The lowest optical vibration's kinetic energy is 86% Ga and 14% O, and the highest one's 90% O.", "The structure's symmetry forbids piezoelectricity."]}, "run_times": {"this_property": ["r²SCAN DFPT Γ-point phonons, permittivity and Born charges with their ground state (40 atoms, 3×3×3 k-mesh, 3×3×3 k-mesh for the density and further k-points of its own for the field's response): 4.3 min on 16 vCPUs (AMD EPYC)."]}}